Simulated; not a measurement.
{"formula": "KAgZrSe3", "space_group": "P2_1/m", "property": "band gap", "method": {"name": "HSE06, without phonons or spin–orbit coupling, but for the values that name the coupling", "program": "dft", "known_error": "In our tests on nine compounds of Cu with an early transition metal, HSE06 was usually too wide, by 0.3 eV on average, and in two such oxides of Ag it was within 0.25."}, "notes": ["Coordinates of k are in the reciprocal axes of the conventional cell."], "values": {"band_gap_eV": 1.14, "gap_type": "indirect", "valence_top_at": "Γ", "conduction_bottom_at": "zone-boundary point k = (0, 0, 0.5)", "least_direct_gap_eV": 1.25, "least_direct_gap_at": "Γ", "band_gap_with_spin_orbit_eV": 1.12}, "structure": {"cell": {"a": 8.167, "b": 3.968, "c": 9.983, "beta": 109.27}, "sites": [["K", "2e", 0.2535, 0.25, 0.2889], ["Ag", "2e", 0.0732, 0.25, 0.6029], ["Zr", "2e", 0.6914, 0.25, 0.1605], ["Se", "2e", 0.0946, 0.25, 0.8677], ["Se", "2e", 0.5509, 0.25, 0.8688], ["Se", "2e", 0.7245, 0.25, 0.4341]], "relaxed_in": "r²SCAN+rVV10", "starting_structure": "a calculated one from the Alexandria database"}, "ground_state": {"method": "r²SCAN+rVV10", "program": "dft", "energy_above_hull_meV_per_atom": 0, "band_gap_eV": 0.7, "magnetic_order": "none"}, "notes_on_the_results": {"notes": ["The gap with spin–orbit coupling is HSE06's, less the 0.02 eV that the coupling takes from the gap in r²SCAN on this structure."]}, "run_times": {"this_property": ["HSE06 single point with band energies (12 atoms, 48 k-points, bands at 3 k-points): 24 s on 16 vCPUs (AMD EPYC).", "HSE06 single point (12 atoms, 48 k-points): 36 s on 16 vCPUs (Intel Xeon).", "r²SCAN single point, 2 runs (12 atoms): 9 s (36 k-points) and 28 s (140 k-points) on 4 vCPUs (Intel Xeon).", "r²SCAN single point with band energies (12 atoms, 80 k-points, bands at 141 k-points): 32 s on 16 vCPUs (Intel Xeon).", "r²SCAN single point with band energies (12 atoms, 80 k-points, bands at 20 k-points): 35 s on 4 vCPUs (Intel Xeon).", "r²SCAN+SOC single point with band energies (12 atoms, 48 k-points, with a search for the band edges over many further k-points): 24 s on 16 vCPUs (Intel Xeon).", "Together these used 36 vCPU-minutes.", "Of these, the runs added for a study of the band edges with spin–orbit coupling (methods run: r²SCAN, r²SCAN+SOC) used 20 vCPU-minutes.", "A calculation may also rest on runs that weren't added for it."]}}